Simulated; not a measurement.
{"formula": "NiRu2IrAl4", "space_group": "R-3m", "property": "Mössbauer parameters", "of": {"nucleus": "99Ru"}, "method": {"name": "r²SCAN", "program": "dft", "known_error": "In our tests its isomer shifts missed 11 measured ones by 0.06 mm/s on average, of a range of 1.9."}, "notes": ["The parameters are for atoms at rest. Velocities are for the γ ray of 89.4 keV. The coupling is eQVzz, for the excited level's tabulated quadrupole moment Q of +231 mb (Stone, IAEA, INDC(NDS)-0833, 2021).", "The isomer shift is against Ru metal, from the density at the nucleus by a straight line that is fitted to the measured shifts of 11 sites. Four of those are complex ions, which we calculated in salts of our own choice. We haven't compared this nucleus's calculated couplings with measured ones.", "Spin–orbit coupling is left out, which can move the gradients at and beside Ir. In our tests it moved some heavy elements' by next to nothing, and Bi's in Bi₂Se₃ by over half."], "structure": {"cell": {"a": 4.179, "c": 20.446}, "sites": [["Ni", "3a", 0, 0, 0], ["Ru", "6c", 0, 0, 0.2523], ["Ir", "3b", 0, 0, 0.5], ["Al", "6c", 0, 0, 0.1241], ["Al", "6c", 0, 0, 0.3745]], "relaxed_in": "r²SCAN", "starting_structure": "a calculated one from the Alexandria database"}, "values": {"sites": {"Ru": {"isomer_shift_mm_per_s": -0.42, "quadrupole_coupling_mm_per_s": 0.04, "Vzz_1e21_V_per_m2": 0.51, "asymmetry": 0, "Vzz_axis": "along c (towards a neighbouring Al)"}}}, "ground_state": {"method": "r²SCAN", "program": "dft", "energy_above_hull_meV_per_atom": 7, "magnetic_order": "none"}, "notes_on_the_results": {"notes": ["By Löwdin's projections, Ru's d orbitals hold 7.72 electrons, and dxy + dx²−y² − (dxz + dyz)/2 − dz² is +0.01, with z along the axis of Vzz. These counts move charge from anions to cations, so they compare only between sites with like neighbours, and to about 0.03 electron. A positive imbalance makes Vzz more positive, but uneven p orbitals, which aren't counted, often outweigh it."]}, "run_times": {"this_property": ["r²SCAN single point with electric field gradients, 2 runs (8 atoms): 8 s (2,048 k-points) and 14 s (4,000 k-points) on 16 vCPUs (AMD EPYC).", "r²SCAN single point (8 atoms, 864 k-points): 18 s on 4 vCPUs (AMD EPYC).", "Together these used 7.1 vCPU-minutes."]}}